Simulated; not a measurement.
{"formula": "CaMg30VO32", "space_group": "P4/mmm", "property": "phonon spectrum", "method": {"name": "harmonic phonons by finite displacements in r²SCAN+U", "program": "The DFT code for the forces and phonopy 4.13 for the interpolation, with our own scripts for the force constants and sums", "known_error": "In our tests of r²SCAN on magnetic insulators, mostly with a U, the highest optical frequency at Γ, without any longitudinal shift, was typically 1% from the measured one and at worst 35% (17 crystals), and the entropy, which lacks the spins' part, up to 22% too low (4)."}, "notes": ["The force constants are from frozen waves at 6 distinct wavevectors, on a superlattice that is at least 16 Å across.", "The LO–TO splitting is from Born charges and ε∞ found by perturbation theory with PBEsol+U, on the crystal as relaxed in PBEsol+U, with a U of 2.4 eV on V, so the longitudinal modes and the highest frequency are less sure than the rest.", "The optical frequencies at Γ are without the shift of the longitudinal modes.", "The sums over the modes are given whether or not the crystal survives to each temperature, and leave out anharmonicity, thermal expansion and the spins' part.", "But for a few atoms, the crystal's cell is nearly 32 copies of a smaller one.", "The smaller cell's bands and phonon branches are folded into this one's zone, so a gap may be direct, or a state or mode lie at Γ, only by that folding.", "An instability between the calculated wavevectors could be missed, as could a weak one to a uniform strain.", "The Debye temperature is that of a Debye spectrum with the same mean frequency, and can lie far from the usual one, which rests on the sound waves.", "The dispersion's lines are in the reciprocal axes of the conventional cell, and run from Γ up to the wave that doubles the primitive cell. A point with * is interpolated, which is least sure for the lowest branches, and can make a real mode imaginary. At ζ = 0 the longitudinal modes have their shift for that direction. Only the lowest and the highest modes are listed, and … stands for the rest.", "The remaining notes are on the crystal's structure and ground state.", "In our tests on oxides, the gap in r²SCAN with a U missed measured ones by 0.5 eV on average, and was about as often too wide as too narrow.", "r²SCAN+U can choose the wrong magnetic order, or give one to a crystal that really has none."], "caution": "The crystal's structure or ground state is in some doubt; see the notes after the results.", "values": {"has_imaginary_modes": false, "highest_frequency_cm-1": 717, "optical_frequencies_at_gamma_cm-1": [196, 204, 204, 208, 208, 213, 216, 216, 218, 218, 219, 220, 252, 252, 252, 253, 254, 255, 255, 256, 260, 260, 261, 262, 267, 267, 267, 267, 268, 268, 270, 270, 280, 289, 289, 290, 290, 291, 294, 294, 310, 310, 312, 313, 314, 314, 314, 314, 317, 318, 320, 320, 321, 322, 322, 322, 338, 338, 339, 339, 340, 341, 342, 342, 344, 344, 344, 346, 347, 349, 349, 351, 353, 353, 354, 354, 356, 359, 365, 368, 368, 368, 369, 370, 370, 371, 371, 372, 372, 373, 384, 385, 385, 387, 389, 389, 390, 390, 394, 394, 399, 405, 405, 405, 405, 406, 407, 407, 408, 410, 410, 411, 411, 412, 412, 414, 414, 416, 418, 419, 419, 422, 423, 423, 431, 432, 434, 439, 439, 441, 443, 445, 445, 446, 446, 447, 448, 450, 452, 456, 457, 457, 461, 478, 478, 483, 486, 486, 487, 489, 490, 491, 491, 494, 496, 496, 499, 521, 527, 527, 540, 546, 546, 546, 563, 565, 565, 575, 578, 578, 578, 578, 582, 582, 584, 584, 586, 586, 586, 588, 601, 614, 614, 615, 615, 622, 640, 644, 654], "highest_longitudinal_frequency_at_gamma_cm-1": 700, "frequencies_at_zone_boundary_cm-1": {"X": [119, 119, 120, 120, 171, 178, 218, 222, 222, 222, 224, 224, 229, 233, 233, 234, 237, 240, 252, 254, 254, 259, 260, 261, 263, 264, 264, 264, 267, 267, 269, 269, 271, 271, 273, 277, 281, 282, 283, 283, 286, 286, 292, 293, 294, 295, 296, 303, 303, 303, 309, 310, 314, 316, 317, 318, 320, 325, 333, 339, 340, 344, 345, 346, 347, 348, 349, 351, 352, 352, 353, 356, 357, 357, 357, 358, 358, 359, 359, 360, 363, 363, 364, 370, 372, 372, 377, 380, 381, 382, 382, 382, 384, 386, 387, 387, 389, 391, 392, 392, 394, 394, 397, 398, 399, 401, 401, 403, 404, 404, 405, 408, 409, 412, 412, 412, 413, 414, 415, 418, 419, 420, 421, 422, 422, 424, 424, 426, 430, 433, 434, 435, 437, 438, 446, 451, 454, 460, 462, 465, 465, 466, 467, 467, 470, 470, 472, 476, 477, 478, 478, 480, 483, 483, 487, 491, 497, 516, 517, 519, 519, 521, 525, 526, 528, 529, 529, 531, 537, 545, 563, 576, 578, 579, 580, 582, 582, 587, 589, 590, 606, 612, 612, 612, 619, 620, 631, 640, 645, 661, 686, 696], "Z": [120, 120, 120, 120, 173, 176, 216, 222, 223, 223, 224, 224, 228, 230, 230, 240, 252, 253, 253, 253, 253, 254, 254, 255, 258, 259, 259, 260, 261, 262, 265, 272, 272, 275, 275, 282, 284, 285, 285, 286, 287, 287, 293, 294, 294, 298, 298, 300, 304, 304, 308, 311, 314, 314, 318, 319, 319, 330, 334, 337, 339, 339, 340, 340, 347, 347, 348, 348, 354, 354, 354, 356, 356, 356, 356, 357, 357, 357, 361, 363, 363, 363, 363, 365, 371, 377, 377, 379, 379, 379, 384, 384, 386, 386, 387, 391, 391, 393, 394, 396, 396, 396, 397, 399, 399, 401, 403, 403, 406, 406, 406, 407, 407, 407, 408, 409, 412, 414, 416, 417, 417, 418, 418, 422, 423, 425, 425, 428, 434, 436, 436, 436, 442, 445, 445, 446, 446, 455, 461, 462, 466, 471, 471, 471, 471, 471, 474, 475, 475, 479, 479, 481, 481, 482, 482, 483, 491, 515, 515, 517, 517, 520, 524, 527, 529, 529, 532, 532, 547, 548, 554, 578, 578, 581, 582, 585, 585, 585, 585, 588, 598, 612, 612, 619, 619, 622, 630, 632, 650, 663, 680, 704], "R": [142, 145, 147, 152, 167, 169, 173, 177, 227, 229, 234, 234, 235, 236, 238, 238, 243, 244, 247, 248, 249, 250, 251, 252, 252, 253, 259, 262, 271, 274, 274, 274, 278, 279, 282, 282, 283, 284, 285, 286, 286, 287, 288, 290, 294, 294, 295, 296, 303, 303, 304, 304, 305, 306, 308, 314, 315, 317, 320, 322, 323, 323, 325, 340, 350, 351, 354, 355, 356, 361, 361, 362, 365, 365, 367, 368, 370, 373, 373, 374, 377, 378, 378, 378, 380, 383, 384, 384, 385, 386, 388, 389, 390, 391, 391, 391, 392, 393, 394, 395, 396, 398, 399, 400, 401, 401, 402, 403, 404, 406, 407, 408, 409, 409, 409, 409, 409, 411, 415, 416, 416, 417, 417, 418, 418, 420, 420, 424, 426, 429, 433, 433, 433, 436, 437, 438, 440, 443, 443, 444, 449, 456, 466, 467, 470, 471, 474, 475, 476, 478, 478, 478, 483, 486, 489, 495, 496, 503, 515, 518, 518, 518, 534, 535, 538, 538, 541, 544, 544, 544, 547, 550, 557, 560, 563, 568, 573, 574, 580, 591, 606, 618, 619, 621, 621, 630, 646, 661, 668, 682, 688, 707], "M": [144, 144, 148, 149, 168, 171, 174, 174, 223, 223, 236, 236, 236, 237, 242, 242, 246, 247, 249, 249, 249, 250, 251, 252, 252, 252, 256, 257, 271, 271, 275, 275, 277, 277, 281, 281, 283, 283, 283, 284, 289, 290, 291, 291, 291, 291, 295, 299, 302, 302, 304, 306, 307, 308, 308, 311, 311, 315, 320, 320, 323, 326, 326, 344, 354, 354, 355, 355, 361, 362, 362, 364, 364, 364, 364, 365, 372, 373, 373, 374, 375, 375, 379, 379, 380, 381, 382, 382, 383, 384, 389, 389, 390, 391, 391, 391, 391, 394, 394, 394, 398, 398, 398, 400, 401, 402, 404, 405, 405, 406, 407, 407, 409, 410, 411, 413, 413, 413, 414, 416, 417, 417, 418, 419, 420, 420, 420, 424, 425, 425, 427, 427, 434, 435, 435, 438, 439, 442, 444, 444, 447, 459, 459, 468, 470, 474, 475, 477, 477, 478, 481, 481, 482, 487, 496, 498, 498, 498, 512, 513, 518, 518, 532, 532, 540, 540, 540, 548, 548, 550, 552, 555, 556, 556, 560, 560, 565, 575, 582, 585, 607, 618, 618, 624, 633, 633, 634, 661, 677, 680, 680, 707], "A": [173, 174, 174, 175, 175, 177, 178, 178, 178, 181, 181, 182, 186, 186, 189, 190, 254, 254, 257, 258, 265, 265, 267, 272, 272, 276, 276, 276, 276, 277, 277, 278, 281, 281, 281, 282, 284, 286, 299, 300, 304, 306, 306, 310, 310, 314, 314, 315, 316, 316, 319, 321, 321, 321, 321, 322, 322, 322, 322, 322, 322, 322, 325, 328, 328, 328, 328, 330, 330, 330, 332, 349, 349, 357, 357, 358, 361, 361, 364, 368, 370, 370, 370, 371, 374, 376, 379, 379, 385, 388, 389, 389, 390, 390, 391, 394, 394, 394, 397, 397, 404, 404, 404, 408, 408, 408, 410, 411, 411, 412, 413, 413, 419, 419, 420, 420, 420, 420, 421, 421, 422, 424, 424, 427, 427, 430, 430, 430, 433, 435, 435, 437, 437, 437, 438, 440, 440, 443, 443, 443, 444, 444, 447, 448, 449, 449, 451, 452, 456, 458, 458, 459, 459, 484, 484, 489, 491, 491, 532, 537, 537, 542, 542, 544, 548, 548, 550, 550, 550, 553, 553, 555, 555, 558, 558, 559, 559, 572, 574, 577, 577, 578, 579, 605, 665, 665, 666, 679, 682, 682, 683, 717]}, "dispersion_cm-1": {"(ζ, 0, 0)": {"ζ = 0": [0, 0, 0, 196, 204, 204, 208, 209, 213, 216, 216, 218, 218, 219, 220, 253, 253, 253, 253, 254, 255, 255, "…", 622, 640, 644, 654, 697], "ζ = 1/4*": [62, 62, 90, 170, 170, 210, 212, 214, 215, 218, 218, 227, 229, 236, 237, 240, 241, 242, "…", 634, 643, 655, 669, 698], "ζ = 1/2": [119, 119, 120, 120, 171, 178, 218, 222, 222, 222, 224, 224, 229, 233, 233, 234, 237, "…", 640, 645, 661, 686, 696]}, "(ζ, ζ, 0)": {"ζ = 0": [0, 0, 0, 196, 204, 204, 208, 209, 213, 216, 216, 218, 218, 219, 220, 253, 253, 253, 253, 254, 255, 255, "…", 622, 640, 644, 654, 697], "ζ = 1/4*": [74, 88, 133, 171, 174, 178, 186, 209, 213, 222, 223, 231, 236, 238, 239, "…", 647, 654, 666, 675, 701], "ζ = 1/2": [144, 144, 148, 149, 168, 171, 174, 174, 223, 223, 236, 236, 237, 237, 242, 242, 246, 247, 249, 249, 249, "…", 634, 661, 677, 680, 680, 707]}, "(0, 0, ζ)": {"ζ = 0": [0, 0, 0, 197, 204, 204, 208, 208, 213, 216, 216, 218, 218, 219, 220, 253, 253, 253, 253, 254, 255, 255, 256, 260, 260, "…", 622, 640, 644, 654, 700], "ζ = 1/4*": [62, 62, 90, 170, 170, 204, 214, 214, 219, 219, 219, 224, 231, 237, 237, 238, 241, 241, 247, 252, 254, "…", 627, 647, 656, 667, 702], "ζ = 1/2": [119, 119, 120, 120, 173, 176, 216, 222, 223, 223, 224, 224, 228, 230, 230, 240, 252, 253, 253, 253, 253, "…", 632, 650, 663, 680, 704]}}, "density_of_states": {"bin_width_cm-1": 40, "percent_of_modes": [0, 0, 1, 1, 2, 4, 10, 11, 10, 15, 16, 8, 5, 6, 5, 2, 2, 1]}, "mean_frequency_cm-1": 393, "mean_frequency_by_element_cm-1": {"Ca": 321, "Mg": 345, "V": 292, "O": 443}, "debye_temperature_of_the_mean_frequency_K": 754, "widest_gap_cm-1": 8, "branch_groups": [{"branches": 191, "range_cm-1": [0, 688], "kinetic_energy_percent": {"O": 50, "Mg": 47}}, {"branches": 1, "range_cm-1": [696, 717], "kinetic_energy_percent": {"O": 64, "Mg": 35}}], "zero_point_energy_meV_per_atom": 73.1, "vibrational_free_energy_meV_per_atom": {"50 K": 73, "100 K": 73, "200 K": 68, "298 K": 57, "600 K": -11, "1000 K": -157}, "vibrational_entropy_J_per_K_mol_atoms": {"50 K": 0.1, "100 K": 1.4, "200 K": 7.4, "298 K": 13.9, "600 K": 28.7, "1000 K": 40.8}, "isochoric_heat_capacity_J_per_K_mol_atoms": {"50 K": 0.5, "100 K": 4.2, "200 K": 13.6, "298 K": 18.5, "600 K": 23.0, "1000 K": 24.2}, "isochoric_specific_heat_at_298_K_J_per_g_K": 0.888, "mean_on_site_force_constant_N_per_m": {"Ca": 282, "Mg": 187, "V": 291, "O": 197}, "rms_displacement_along_one_axis_at_298_K_Å": {"Ca": 0.056, "Mg": 0.064, "V": 0.053, "O": 0.063}, "rms_displacement_along_one_axis_at_0_K_Å": {"Ca": 0.039, "Mg": 0.047, "V": 0.036, "O": 0.051}, "rms_displacement_by_axis_at_298_K_Å": {"Ca": {"c": 0.056, "perpendicular to c": 0.056}, "Mg": {"c": 0.064, "perpendicular to c": 0.064}, "V": {"c": 0.054, "perpendicular to c": 0.053}, "O": {"c": 0.063, "perpendicular to c": 0.063}}}, "structure": {"cell": {"a": 8.466, "c": 8.464}, "sites": [["Ca", "1a", 0, 0, 0], ["Mg", "1b", 0, 0, 0.5], ["Mg", "1d", 0.5, 0.5, 0.5], ["Mg", "2e", 0, 0.5, 0.5], ["Mg", "2f", 0, 0.5, 0], ["Mg", "4j", 0.2526, 0.2526, 0], ["Mg", "4k", 0.2503, 0.2503, 0.5], ["Mg", "8s", 0.2531, 0, 0.253], ["Mg", "8t", 0.2498, 0.5, 0.2507], ["V", "1c", 0.5, 0.5, 0], ["O", "2g", 0, 0, 0.2627], ["O", "2h", 0.5, 0.5, 0.2546], ["O", "4i", 0, 0.5, 0.2527], ["O", "4l", 0.2623, 0, 0], ["O", "4m", 0.252, 0, 0.5], ["O", "4n", 0.2473, 0.5, 0], ["O", "4o", 0.2502, 0.5, 0.5], ["O", "8r", 0.2501, 0.2501, 0.2498]], "relaxed_in": "r²SCAN+U (U = 1 eV on V)", "starting_structure": "a calculated one from the Materials Project"}, "ground_state": {"method": "r²SCAN+U", "program": "dft", "energy_above_hull_meV_per_atom": 20, "magnetic_order": "ferromagnetic", "kind_of_order_is_decided_in_this_method": false}, "notes_on_the_results": {"notes": ["The zone's boundary is listed only where a wave doubles the cell. The softest mode there has 56% of its kinetic energy on Mg and 35% on O.", "The forces are those of its calculated ferromagnetic order at 0 K.", "The remaining notes are on the crystal's structure and ground state.", "The lowest calculated mixture of competing phases rests on the fitted energy of V, with which that metal's compounds are usually off by 0.1 eV for each of its atoms, and seldom by over 0.3. Alloys and other metal-rich compounds of V are left out in r²SCAN+U, and one of them might lower the mixture.", "The magnetic order is undecided, since the lowest states are too close to rank with confidence. The spins lie 8.5 Å or more apart and hardly couple, so they would be paramagnetic at all but the lowest temperatures."]}, "run_times": {"this_property": ["r²SCAN+U single point, 149 runs (spin-polarised): from 28 s (64 atoms, 32 k-points) to 3.9 min (128 atoms, 16 k-points) on 16 vCPUs, summing to 4.3 h.", "PBEsol+U single point, 2 runs (64 atoms, spin-polarised): 11 s (3×3×3 k-mesh) and 33 s (5×5×5 k-mesh) on 16 vCPUs (AMD EPYC).", "PBEsol+U relaxation (64 atoms, 3×3×3 k-mesh, spin-polarised, 5 steps): 22 s on 16 vCPUs (AMD EPYC).", "PBEsol+U single point with band energies, 2 runs (64 atoms, 5×5×5 k-mesh, spin-polarised): 43 s (bands at 24 k-points) and 59 s (bands at 52 k-points) on 16 vCPUs (AMD EPYC).", "PBEsol+U DFPT permittivity and Born charges with their ground state (64 atoms, 36 k-points, further k-points of its own for the field's response, spin-polarised): 1.8 min on 16 vCPUs (AMD EPYC).", "phonopy, phonon spectrum and thermal properties from given force constants (64 atoms): 30 s on 4 vCPUs (Intel Xeon).", "phonopy, phonon density of states from given force constants (64 atoms): 4 s on 4 vCPUs (Intel Xeon).", "phonopy, phonon dispersion from given force constants (64 atoms): 4 s on 4 vCPUs (Intel Xeon).", "Together these used 71 vCPU-hours."]}}